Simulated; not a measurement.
{"formula": "Pt2Bi3Sb", "space_group": "P2_1", "property": "orbital make-up of the electronic states", "method": {"name": "r²SCAN+rVV10, with Löwdin's projections of the states", "program": "our DFT code", "known_error": "In our tests on 61 crystals, our DFT code and VASP agreed within 0.05 eV on a centre and 1 point on a share nine times in ten, but another choice of orbitals often changes a share by 10 to 60% of itself, and typically moves a centre by 0.1 eV, or by 0.3 for an early metal's d and 0.7 for a metal's p."}, "notes": ["Our DFT code projects the states on free atoms' orbitals, made orthogonal by Löwdin's method, and our own script averages over energy, so counts and shares are approximate.", "A shell's centre is the mean energy of the middle 80% of its filled states, over all its element's atoms, and its marks are the means around their 10% and 90% points. Its count includes its share of the bonds, so a formally empty shell has one too.", "Energies are from the Fermi level, and states are counted down to −12 eV, or −17 for Bi 6s, Bi 6p, Sb 5s and Sb 5p. A shell may have gaps between its marks, so its centre is a mean and needn't be a level. Weight in a distant band can pull a mark far out, and the centre too.", "Densities of states are of both spins, and are converged to about 5%, except beside narrow peaks and in dips. Those at the Fermi level are averaged over about 0.1 eV, so beside a steep edge they take in its tail.", "The rest of the states lies in shells that aren't named, such as most elements' outer s, or in no orbital, as between the atoms. Most metals' empty p shells aren't projected on, so their neighbours' counts and shares take in part of that weight.", "These states are calculated without spin–orbit coupling, which would split Bi 6p, Pt 5d and Sb 5p."], "values": {"filled_shells": {"Pt 5d": {"electrons_per_atom": 9.0, "centre_eV": -3.64, "lower_mark_eV": -5.1, "upper_mark_eV": -2.2}, "Bi 6s": {"electrons_per_atom": 1.8, "centre_eV": -11.0, "lower_mark_eV": -12.6, "upper_mark_eV": -5.7}, "Bi 6p": {"electrons_per_atom": 3.1, "centre_eV": -3.09, "lower_mark_eV": -6.7, "upper_mark_eV": -0.6}, "Sb 5s": {"electrons_per_atom": 1.7, "centre_eV": -9.4, "lower_mark_eV": -11.6, "upper_mark_eV": -3.9}, "Sb 5p": {"electrons_per_atom": 3.3, "centre_eV": -3.32, "lower_mark_eV": -6.5, "upper_mark_eV": -0.7}}, "states_at_the_fermi_level_per_eV_per_atom": 0.23, "mean_states_per_eV_per_atom_in_ranges_from_the_fermi_level": {"−1.5 to 0 eV": 0.52, "−0.3 to 0 eV": 0.29, "0 to 0.3 eV": 0.16, "0 to 1.5 eV": 0.35}, "shares_at_the_fermi_level_percent": {"Bi 6p": 55, "Pt 5d": 15, "Sb 5p": 15, "Bi 6s": 5, "Sb 5s": 2, "the rest": 7}, "states_at_the_fermi_level_per_eV_per_atom_of_its_element": {"Pt 5d": 0.11, "Bi 6s": 0.025, "Bi 6p": 0.26, "Sb 5s": 0.03, "Sb 5p": 0.21}}, "structure": {"cell": {"a": 6.67, "b": 6.674, "c": 6.672, "beta": 91.26}, "sites": [["Pt", "2a", 0.2386, 0, 0.5001], ["Pt", "2a", 0.248, 0.4897, 0.9895], ["Bi", "2a", 0.118, 0.8646, 0.8708], ["Bi", "2a", 0.3745, 0.6221, 0.3716], ["Bi", "2a", 0.3797, 0.1218, 0.1308], ["Sb", "2a", 0.1245, 0.3664, 0.6242]], "relaxed_in": "r²SCAN+rVV10", "starting_structure": "a calculated one from the Materials Project"}, "ground_state": {"method": "r²SCAN+rVV10", "program": "our DFT code", "energy_above_hull_meV_per_atom": 13, "magnetic_order": "none"}, "notes_on_the_results": {"notes": ["Within 1.5 eV of the Fermi level the density of states, per eV and atom and averaged over about 0.1 eV, is highest (0.86) at −0.55 eV. It stays above half of that from −2.12 to −0.38 eV, which reaches beyond those 1.5 eV. Within 1.5 eV of the Fermi level it is lowest (0.15) at +0.15 eV.", "The remaining notes are on the crystal's structure and ground state.", "Spin–orbit coupling takes the ground state's density of states at the Fermi level from 0.23 to 0.17 per eV per atom."]}, "run_times": {"this_property": ["Our DFT code, r²SCAN+rVV10 single point with density of states (12 atoms, 6×6×6 k-mesh, 10×10×10 k-mesh for the density of states): 2.2 min on 16 vCPUs (AMD EPYC)."]}}